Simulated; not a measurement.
{"formula": "Ag2WO4", "space_group": "Pnnm", "property": "a calculation that gave no result", "of": "the optical frequencies, with the atoms that move in each", "method": {"name": "lattice dynamics at Γ, starting from the crystal as relaxed in revTPSS", "program": "VASP 6.6.1", "in_general": "The harmonic frequencies at the zone centre of the primitive cell are calculated in the ground state's own method and magnetic order, for a metal or an insulator. They leave out the longitudinal shift, anharmonicity and the rest of the zone, so they can't show that a crystal is stable. Against 15 or more crystals' measurements, r²SCAN's and HSE06's highest frequency was typically 2 or 3% off, more if soft. Our DFT code gives the force constants, or VASP the forces on displaced atoms, from which our own scripts take them. The scripts impose the crystal's symmetry and the acoustic sum rule, and find the modes."}, "notes": ["Its times may leave out other runs that it had begun."], "structure": {"cell": {"a": 5.781, "b": 11.092, "c": 11.758}, "sites": [["Ag", "2a", 0, 0, 0], ["Ag", "2c", 0, 0.5, 0], ["Ag", "4e", 0, 0, 0.374], ["Ag", "8h", 0.036, 0.2359, 0.1817], ["W", "4f", 0, 0.5, 0.3486], ["W", "4g", 0.4399, 0.7538, 0], ["O", "4g", 0.1628, 0.6727, 0], ["O", "4g", 0.3583, 0.0922, 0], ["O", "8h", 0.1042, 0.8092, 0.381], ["O", "8h", 0.1899, 0.5794, 0.2543], ["O", "8h", 0.2142, 0.3741, 0.3856]], "relaxed_in": "revTPSS", "starting_structure": "a calculated one from the Materials Project"}, "notes_on_the_results": {"notes": ["It was stopped before it finished."]}, "run_times": {"this_calculation": ["VASP, revTPSS forces in one displaced cell for Γ phonons, 89 runs (56 atoms, 24 k-points): 33 min to 1.8 h each on 16 vCPUs, summing to 76 h."]}}